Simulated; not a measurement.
{"formula": "BaPdAuSn2", "space_group": "P4/nmm", "property": "Mössbauer parameters", "of": {"nucleus": "197Au"}, "method": {"name": "r²SCAN", "program": "dft", "known_error": "Those of linear gold(I) were 11 to 38% too small, and those of square-planar gold(III) up to 1.9 mm/s off, most of all where the measured one is near zero."}, "notes": ["Spin–orbit coupling is left out, which can move the gradients at and beside Au and Sn. In our tests it moved some heavy elements' by next to nothing, and Bi's in Bi₂Se₃ by over half.", "The line was fitted to shifts from −1.47 to +2.45 mm/s, so one outside that range may be further off."], "structure": {"origin_choice": 2, "cell": {"a": 4.817, "c": 10.997}, "sites": [["Ba", "2c", 0.25, 0.25, 0.2434], ["Pd", "2a", 0.75, 0.25, 0], ["Au", "2c", 0.25, 0.25, 0.6383], ["Sn", "2b", 0.75, 0.25, 0.5], ["Sn", "2c", 0.25, 0.25, 0.8922]], "relaxed_in": "r²SCAN", "starting_structure": "a calculated one from the Open Quantum Materials Database"}, "values": {"sites": {"Au": {"isomer_shift_mm_per_s": null, "quadrupole_splitting_mm_per_s": -0.15, "Vzz_1e21_V_per_m2": -1.41, "asymmetry": 0, "Vzz_axis": "along c (towards a neighbouring Sn)"}}}, "ground_state": {"method": "r²SCAN", "program": "dft", "energy_above_hull_meV_per_atom": 0, "magnetic_order": "none"}, "notes_on_the_results": {"notes": ["The parameters are for atoms at rest. Velocities are for the γ ray of 77.3 keV. The splitting has the sign of eQVzz, for the ground level's tabulated quadrupole moment Q of +547 mb (Stone, IAEA, INDC(NDS)-0833, 2021).", "At Au the isomer shift comes out as +3.34 mm/s.", "By Löwdin's projections in the DFT code, Au's d orbitals hold 9.62 electrons, and dxy + dx²−y² − (dxz + dyz)/2 − dz² is −0.01, with z along the axis of Vzz. These counts move charge from anions to cations, so they compare only between sites with like neighbours, and to about 0.03 electron. A positive imbalance makes Vzz more positive, but uneven p orbitals, which aren't counted, often outweigh it.", "The isomer shift is against a source in Pt, from the density at the nucleus by a straight line that is fitted to the measured shifts of 12 sites. It misses those by nearly a fifth of their range, so the shift isn't given as a value."]}, "run_times": {"this_property": ["r²SCAN single point with electric field gradients (10 atoms, 1,568 k-points): 2.0 min on 4 vCPUs (Intel Xeon).", "r²SCAN single point with electric field gradients on a coarser k-mesh as a check (10 atoms, 726 k-points): 33 s on 4 vCPUs (Intel Xeon).", "r²SCAN single point (10 atoms, 384 k-points): 37 s on 4 vCPUs (AMD EPYC).", "Together these used 13 vCPU-minutes."]}}